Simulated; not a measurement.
{"formula": "BiInTeS2", "space_group": "P2_1/m", "property": "effective masses", "method": {"name": "r²SCAN+rVV10 without spin–orbit coupling or phonons, as the bare bands' conductivity masses, averaged over each edge's carriers at 300 K", "program": "The DFT code and BoltzTraP2 26.3.1", "known_error": "Without spin–orbit coupling, masses in compounds of Tl, Pb, Bi, Po or At can be far off, and in our tests on two lead chalcogenides were about four times the measured ones or more."}, "notes": ["The layers lie in the bc plane.", "A carrier's mass is the harmonic mean over directions.", "The distance to the next band is the least at one k-point, among the states within 0.1 eV of the edge.", "Spin–orbit coupling on its heavy atoms can change the masses markedly.", "Coordinates of k are in the reciprocal axes of the conventional cell.", "The remaining notes are on the crystal's structure and ground state.", "With spin–orbit coupling a gap in r²SCAN+rVV10 is usually too narrow, so it needn't be nearer the real one than the gap without."], "caution": "The crystal's structure or ground state is in some doubt; see the notes after the results.", "structure": {"cell": {"a": 6.748, "b": 5.321, "c": 7.947, "beta": 96.66}, "sites": [["Bi", "2e", 0.2416, 0.25, 0.4084], ["In", "2e", 0.1172, 0.25, 0.8619], ["Te", "2e", 0.4946, 0.25, 0.7628], ["S", "2e", 0.9015, 0.25, 0.5711], ["S", "2e", 0.9453, 0.25, 0.1215]], "relaxed_in": "r²SCAN+rVV10", "starting_structure": "a calculated one from the Alexandria database"}, "values": {"electron_mass_mₑ": 0.36, "electron_masses_by_direction_mₑ": {"at 4° from [10−1]": 0.2, "along b": 0.48, "at 5° from [101]": 0.8}, "electron_mass_within_layers_mₑ": 0.37, "electron_density_of_states_mass_mₑ": 0.63, "effective_density_of_conduction_states_at_300_K_per_cm3": 1.3e+19, "conduction_bottom_at": "near k = (0.19, 0, 0.03)", "distance_to_the_next_conduction_band_eV": 0.33, "hole_mass_mₑ": 0.73, "hole_masses_by_direction_mₑ": {"at 15° from [10−1]": 0.53, "at 6° from [101]": 0.7, "along b": 1.2}, "hole_mass_within_layers_mₑ": 0.83, "hole_density_of_states_mass_mₑ": 2.0, "effective_density_of_valence_states_at_300_K_per_cm3": 7.1e+19, "valence_top_at": "near k = (0, 0.4, 0)", "distance_to_the_next_valence_band_eV": 0.0}, "ground_state": {"method": "r²SCAN+rVV10", "program": "dft", "energy_above_hull_meV_per_atom": 110, "magnetic_order": "none"}, "notes_on_the_results": {"notes": ["The remaining notes are on the crystal's structure and ground state.", "Spin–orbit coupling narrows the gap in r²SCAN+rVV10 little, if at all. In our tests on such compounds of Pb, Bi or Po, that gap was typically 20 to 30% narrower than HSE06's, which may itself be too wide."]}, "run_times": {"this_property": ["r²SCAN+rVV10 single point with band energies, 6 runs (10 atoms, 36 k-points): from 8 s (bands at 63 k-points) to 16 s (bands at 320 k-points) on 16 vCPUs (AMD EPYC), summing to 73 s.", "r²SCAN+rVV10 single point with band energies (10 atoms, 36 k-points, bands at 1 k-point): 7 s on 4 vCPUs (AMD EPYC).", "BoltzTraP2, band interpolation and Boltzmann transport (10 atoms, 6 bands, 688 irreducible k-points): 26 s on 4 vCPUs (Intel Xeon).", "Together these used 22 vCPU-minutes."]}}